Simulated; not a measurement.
{"formula": "SrAuBi", "space_group": "P-6m2", "property": "relaxed structure and formation energy", "method": {"name": "r²SCAN+rVV10", "program": "our DFT code"}, "notes": ["A learned potential took the relaxation's first steps, and DFT finished it. No distortion of lower symmetry was looked for, except any that an order of spins or orbitals brings, so the crystal may be unstable against one.", "The values with spin–orbit coupling rest on a further run, with no atom moved. All the others leave it out. In our tests on six compounds, our DFT code and VASP differed by 0.01 eV per atom on average in the coupling's effect on the formation energy.", "The hull is built from a list of measured and predicted phases of these elements, in the same method. Most of those were relaxed by a learned potential and then loosely by DFT, which in a few left the potential's cell as it was.", "In our tests the cohesive energies of 22 transition metals missed by 0.4 eV per atom on average, and a compound carries its elements' errors in proportion.", "Without spin–orbit coupling, which lowers free atoms of Tl, Pb, Bi and Po, the cohesive energy is too high.", "The states at the Fermi level are averaged over about 0.1 eV.", "The formation energy is relative to fcc Sr (ferromagnetic in r²SCAN+rVV10, unlike the real metal; the moments lower that metal by about 8 meV per Sr atom), fcc Au and rhombohedral Bi."], "values": {"formation_energy_eV_per_atom": -0.779, "energy_above_hull_meV_per_atom": 51, "cohesive_energy_eV_per_atom": 3.55, "band_gap_eV": 0.0, "states_at_fermi_level_per_eV_per_atom": 0.24, "unenhanced_sommerfeld_coefficient_mJ_per_K2_per_mol_of_atoms": 0.56, "density_g_per_cm3": 9.11, "volume_Å3_per_atom": 30.0, "magnetic_order": "none", "formation_energy_with_spin_orbit_eV_per_atom": -0.762, "band_gap_with_spin_orbit_eV": 0.0, "states_at_fermi_level_with_spin_orbit_per_eV_per_atom": 0.21, "dimensions_of_bonding": 3, "is_polar": false, "nearest_neighbours_Å": {"Au–Bi": 2.76, "Sr–Au": 3.58}, "neighbours": {"Sr": "6 Au at 3.58 Å and 6 Bi at 3.58 Å", "Au": "3 Bi at 2.76 Å and 6 Sr at 3.58 Å", "Bi": "3 Au at 2.76 Å and 6 Sr at 3.58 Å"}, "lowest_mixture_of_other_formulas": [{"formula": "Sr3Au4Bi2", "space_group": "C2/m", "share_of_atoms": 0.75, "formation_energy_eV_per_atom": -0.777, "structure_is_from": "Alexandria"}, {"formula": "SrBi2", "space_group": "P2_1/m", "share_of_atoms": 0.25, "formation_energy_eV_per_atom": -0.726, "structure_is_by_analogy": true}], "energy_above_that_mixture_meV_per_atom": -15}, "measured": ["Measured on SrBiAu (P63/mmc): volume 28.80 Å³/atom (diffraction)."], "structure": {"cell": {"a": 4.786, "c": 4.538}, "sites": [["Sr", "1a", 0, 0, 0], ["Au", "1d", "1/3", "2/3", 0.5], ["Bi", "1f", "2/3", "1/3", 0.5]], "relaxed_in": "r²SCAN+rVV10", "before_relaxation": {"source": "a calculated one from the Alexandria database", "space_group": "P-6m2", "cell": {"a": 4.864, "c": 4.606}, "sites": [["Sr", "1a", 0, 0, 0], ["Au", "1d", "1/3", "2/3", 0.5], ["Bi", "1f", "2/3", "1/3", 0.5]]}}, "notes_on_the_results": {"notes": ["The crystal lies 51 meV per atom above another structure of this formula, in space group P6_3/mmc. That structure has a formation energy of −0.830 eV per atom and 29.3 Å³ per atom, and is listed with 6 atoms in its primitive cell. On its own mesh of k-points, that structure's gap is zero in r²SCAN+rVV10.", "No lower state came from starting with parallel spins.", "Its electrons could fill whole bands, but these overlap the next by at least 0.98 eV."], "on_the_method": {"known_error": "On compounds with a large volume per atom in our tests, it missed measured formation enthalpies by 0.06 eV per atom and volumes by 1.7% on average. Its competing phases and elements may have used any of our builds. Put on one zero, their energies agreed within 0.13 meV per atom in nine of ten, but about one magnetic run in fifty ended in another state."}}, "run_times": {"relaxation_and_ground_state": ["The learned potential PET-MAD, first guess at the structure, which DFT may not use (3 atoms): 9 s on 4 vCPUs (Intel Xeon).", "Our DFT code, r²SCAN+rVV10 single point, 4 runs (3 atoms): from 6 s (8×8×8 k-mesh, light settings) to 18 s (8×8×8 k-mesh, spin-polarised, light settings) on 4 vCPUs (Intel Xeon), summing to 51 s.", "Our DFT code, r²SCAN+rVV10 relaxation (3 atoms, 576 k-points, 4 steps): 18 s on 4 vCPUs (Intel Xeon).", "Our DFT code, r²SCAN+rVV10 relaxation (3 atoms, 2,940 k-points, 4 steps): 18 s on 16 vCPUs (Intel Xeon).", "Our DFT code, r²SCAN+rVV10 single point with band energies (3 atoms, 576 k-points, bands at 210 k-points): 11 s on 4 vCPUs (Intel Xeon).", "Our DFT code, r²SCAN+rVV10 single point with density of states (3 atoms, 1,872 k-points): 31 s on 4 vCPUs (Intel Xeon).", "Our DFT code, r²SCAN+rVV10+SOC single point with density of states (3 atoms, 1,872 k-points): 7 s on 16 vCPUs (AMD EPYC).", "Together these used 15 vCPU-minutes."]}}